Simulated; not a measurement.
{"formula": "Cu3AsS4", "space_group": "Pmn2_1", "property": "pair of antisites", "of": {"defect": "As and Cu on each other's sites", "charge": 0}, "method": {"name": "r²SCAN supercell, relaxed in a fixed cell", "program": "dft", "known_error": "It wasn't checked against measurement; in seven tests a larger cell changed it by up to 0.34 eV, and may change it by more where the two atoms aren't neighbours or leave their sites."}, "notes": ["Two nearby atoms of unlike elements, from among As and Cu, were exchanged in a supercell of 64 atoms that repeats every 11.5 Å, and all atoms were relaxed in the fixed cell.", "Only the neutral defect was calculated, though in a crystal with a gap a charged one may cost less.", "An element's sites are numbered in the order in which the structure lists them.", "The remaining notes are on the crystal's structure and ground state.", "r²SCAN puts Cu's and Ag's filled d levels too high, so such a compound's gap is typically 0.6 to 1.1 eV too narrow, and can close."], "values": {"energy_to_exchange_two_nearby_atoms_eV": 1.97}, "structure": {"cell": {"a": 7.373, "b": 6.407, "c": 6.127}, "sites": [["Cu", "2a", 0, 0.1595, 0], ["Cu", "4b", 0.2494, 0.3285, 0.5047], ["As", "2a", 0, 0.83, 0.498], ["S", "2a", 0, 0.1575, 0.3719], ["S", "2a", 0, 0.8268, 0.8646], ["S", "4b", 0.2489, 0.6626, 0.3747]], "relaxed_in": "r²SCAN", "starting_structure": "a measured one from the Crystallography Open Database"}, "ground_state": {"method": "r²SCAN", "program": "dft", "energy_above_hull_meV_per_atom": 24, "magnetic_order": "none"}, "notes_on_the_results": {"notes": ["The cheapest pair is As–Cu1 (3.73 Å), whose exchange takes 1.97 eV.", "The mean distance to the atoms that were nearest to each site goes from 2.25 to 2.26 Å with Cu on As's site (4 S) and from 2.29 to 2.49 Å with As on Cu1's site (4 S, which end at 2.21 to 2.66 Å).", "The crystal's gap in r²SCAN is 0.16 eV, and the swap leaves no level deep in it, and no free electrons or holes.", "A learned potential (PET-OMat) gave DFT its first guesses, and found no other low minimum by pushing the atoms around this pair, leaving aside any in which it goes back. Also relaxed: As–Cu1 (3.71 Å), 0.01 eV higher; As–Cu2 (3.75 Å), 0.04 eV higher; As–Cu2 (3.70 Å), 0.04 eV higher; As–Cu2 (3.68 Å), 0.06 eV higher; As–Cu1 (3.69 Å), 0.23 eV higher."]}, "run_times": {"this_property": ["The learned potential PET-OMat, relaxations of a supercell with an antisite pair (64 atoms, 6 defect positions): 43 s on 16 vCPUs (AMD EPYC).", "r²SCAN relaxation in a fixed cell, 7 runs (64 atoms, 2×2×2 k-mesh): from 45 s (5 steps) to 1.9 min (11 steps) on 16 vCPUs (AMD EPYC), summing to 8.0 min.", "r²SCAN single point, 17 runs (64 atoms): from 53 s (2×2×2 k-mesh, spin-polarised) to 3.0 min (45 k-points) on 16 vCPUs (AMD EPYC), summing to 28 min.", "r²SCAN single point, 2 runs (16 atoms): 23 s (32 k-points) and 84 s (180 k-points) on 4 vCPUs (AMD EPYC).", "Together these used 9.8 vCPU-hours.", "Its runs, timed or not, include those on the perfect crystal."]}}